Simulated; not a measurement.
{"formula": "NaBr·2H2O", "space_group": "P2_1/c", "property": "surface energy and band edges", "of": {"face": "(0 0 1)", "termination": "Na, with H at 0.10 Å beneath it as cut"}, "method": {"name": "r²SCAN+rVV10 on a slab, with HSE06 for the band edges that are marked so", "program": "dft", "known_error": "In our tests on ten faces, ionisation energies were on average 0.4 eV off in HSE06 and 0.8 in r²SCAN, and up to 1.1 and 1.7 too low (MgO), and seven faces' affinities 0.3 and 0.4 eV off on average, and up to 0.9 and 1.2; the surface energy is untested."}, "notes": ["The band edges are the crystal's own, and leave out the face's states in the gap.", "Layers, chains or molecules can stay where the learned potential left them, with forces under the limit, so the outer atoms' moves are unsure.", "The slab is bare and stoichiometric. A learned potential (PET-OMat) chose its cut and starting positions, from which r²SCAN+rVV10 relaxed it, with its middle held. A reconstruction may have been missed.", "The remaining notes are on the crystal's structure and ground state.", "The gap in r²SCAN+rVV10 is typically 20 to 30% too narrow, by our tests."], "caution": "Some of these results are doubtful; see the notes after them.", "values": {"surface_energy_J_per_m2": 0.29, "ionisation_energy_eV": 7.26, "electron_affinity_eV": 2.31, "ionisation_energy_hse06_eV": 7.74, "electron_affinity_hse06_eV": 2.01, "gap_at_face_eV": 4.67, "filled_surface_states_above_valence_top_eV": 0.29, "tensile_surface_stress_averaged_over_directions_N_per_m": 0.2, "outer_atoms_move_out_from_slab_middle_A": {"Na": -1.49}}, "structure": {"cell": {"a": 6.553, "b": 10.271, "c": 6.637, "beta": 115.31}, "sites": [["Na", "4e", 0.0099, 0.1674, 0.4533], ["O", "4e", 0.2073, 0.6851, 0.8303], ["O", "4e", 0.2211, 0.0115, 0.7234], ["H", "4e", 0.2183, 0.5969, 0.7807], ["H", "4e", 0.2434, 0.0405, 0.8714], ["H", "4e", 0.3609, 0.7036, 0.9373], ["H", "4e", 0.3707, 0.5135, 0.2392], ["Br", "4e", 0.2948, 0.1195, 0.2182]], "relaxed_in": "r²SCAN+rVV10", "starting_structure": "a calculated one from the Materials Project", "slab": {"atoms": 96, "thickness_A": 18.0, "surface_cell": {"a": 6.55, "b": 10.27, "gamma": 90.0}}}, "ground_state": {"method": "r²SCAN+rVV10", "program": "dft", "energy_above_hull_meV_per_atom": 0, "magnetic_order": "none"}, "notes_on_the_results": {"notes": ["Relaxing moves H atoms by up to 2.3 Å, so the values are of a face that has rearranged, and may no longer end as it was cut.", "The cut breaks 5.9 Na–O (2.36 to 2.42 Å) and 3.0 Na–Br (2.93 Å) bonds per nm², besides 3.0 H–Br (2.33 Å) contacts and 3.0 H···Br (2.58 Å) hydrogen bonds, for the two new faces together.", "Another cut of this face gives 0.36 J/m²."]}, "run_times": {"this_property": ["The learned potential PET-OMat, first guess at the structure, which DFT may not use (32 atoms): 13 s on 4 vCPUs (AMD EPYC).", "The learned potential PET-OMat, screening and relaxations of candidate slabs, 5 runs: from 5.6 min (at most 128 atoms, 1 face) to 21 min (at most 128 atoms, 12 faces) on 16 vCPUs (AMD EPYC), summing to 51 min.", "r²SCAN+rVV10 relaxation in a fixed cell, 10 runs (cell with vacuum): from 19 s (64 atoms, 6 k-points, 7 steps) to 72 s (96 atoms, 6 k-points, 9 steps) on 16 vCPUs (AMD EPYC), summing to 6.1 min.", "r²SCAN+rVV10 single point, 18 runs: from 8 s (32 atoms, 48 k-points) to 43 s (96 atoms, 8 k-points, cell with vacuum) on 16 vCPUs, summing to 5.9 min.", "r²SCAN+rVV10 single point with band energies, 5 runs (96 atoms, cell with vacuum): from 42 s (8 k-points, bands at 17 k-points) to 58 s (16 k-points, bands at 20 k-points) on 16 vCPUs (AMD EPYC), summing to 4.0 min.", "r²SCAN+rVV10 single point with band energies, 2 runs (32 atoms, bands at 1 k-point): 8 s (20 k-points) and 13 s (18 k-points) on 4 vCPUs (AMD EPYC).", "HSE06 single point with band energies (32 atoms, 20 k-points, bands at 2 k-points): 23 s on 16 vCPUs (AMD EPYC).", "HSE06 single point, 5 runs (64 atoms, 4 k-points, cell with vacuum): 32 to 51 s each on 16 vCPUs (AMD EPYC), summing to 3.5 min.", "Together these used 19 vCPU-hours.", "These runs were for 5 cuts of its faces together."]}}